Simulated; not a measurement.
{"material": "amorphous SiO₂/largely crystalline HfO₂ with an oxide layer of Sc", "family": "dipole layers between amorphous silica and largely crystalline hafnia", "design": {"dopant": "Sc", "codopant": null, "share": 50}, "added_cations_1e14_per_cm2": {"Sc": 7.26}, "method": "Learned potentials made this structure. NEP89 quenched the two films, and PET-MAD relaxed them, and then, with every mass set to 25 u, melted the middle of the stack at 5000 K, held it at 3200 K for 4.5 ps, cooled it to 1400 K in 9 ps and then to 100 K, and relaxed it. r²SCAN at 500 eV (PAW, Γ point, dipole correction) then relaxed it for up to 12 steps, towards 0.12 eV/Å. Atoms tagged 0 stayed where the potentials put them, and those tagged 2 moved as one body. The undoped stacks' and crystalline oxides' values were calculated beforehand in the DFT code, with the same PAW files. A threshold shift is the vacuum step of a blank, which is the same stack with a layer of HfO₂, less this stack's.", "check_against_measurements": "This method missed its check: for six elements, differences between mean shifts were 0.32 V off, where 0.25 was allowed and predicting no change gives 0.44. That supports a large change's direction, and not its size. The other quantities are unchecked. Measured with Sc alone, in other stacks: −0.05 V for a whole film of its oxide, with fixed charge taken out (Adachi et al., ECS Transactions 11(4), 157, 2007).", "limits": "There is no silicon channel, gate metal or fixed charge, and the layer was put at the interface by hand. The potentials have no explicit long-range electrostatics. PET-MAD's energies favour large dipoles more than r²SCAN's do, so it probably exaggerates differences between layers. The slab's free faces can set its gap. The melt's height is fixed by an assumed volume for each oxide, which the added thickness mostly repeats.", "note": "This is one small glass. Its step scatters from glass to glass by 0.6 to 1.2 V, depending on the layer, so only the mean of many is a prediction. A state's shares are as the DFT code divides it among the atoms, and another division would give other shares.", "zero_of_the_shifts": "The blank only adds HfO₂ to HfO₂, which should shift nothing, yet its vacuum step lies 0.26 ± 0.05 V from that of the stack with no layer, for an unknown cause. So the zero of these shifts is unsure by about that much, and those from the blank were mostly more negative than the measured ones. This layer's mean shift is negative from the blank and positive from the stack with no layer, so the calculation doesn't show which way it moves a threshold.", "threshold_shift_of_all_cells_V": {"mean": -0.062, "standard_error": 0.065, "cells": 127, "mean_from_the_stack_with_no_layer": 0.209}, "r2SCAN": {"vacuum_step_hafnia_less_silica_eV": -2.047, "slab_gap_eV": 3.718, "highest_filled_state_shares": {"O": 0.95, "Si": 0.03, "Hf": 0.0, "Sc": 0.02}, "lowest_empty_state_shares": {"O": 0.39, "Si": 0.0, "Hf": 0.6, "Sc": 0.0}, "threshold_shift_V": 0.225, "largest_force_left_eV_per_angstrom": 0.186, "dopants": {"Sc": {"effective_coordination_number": 4.6, "oxygen_bond_angstrom": 2.058, "share_of_its_oxygens_on_Si": 0.62, "share_of_its_oxygens_on_Hf": 0.59}}, "Si_O_Si_bridges": 36, "oxygens_on_one_Si": 24, "O_O_bonds": 0}, "structure_from_the_learned_potentials": {"cell_angstrom": [10.5, 10.5, 29.0], "elements": "O O Si O O O O O O Si Si Si Si O O Si O Si O O O Si Si O O Si O O Si O O O O Si O Si Si O O Si O O O O O O O O Si O O O Si O O O O Si Si Si Si O Si Si O O O O O Si O O Hf O O Hf O Hf Hf O O O Hf Hf O O Hf O Hf O Hf O O O Hf O Hf O O O O O Hf O O O O O O O O O O O O O O O O Hf O O Hf Hf O O O Hf O O Hf Hf O O O Hf O O Hf Hf O Hf Hf Hf Sc Sc Sc O O O O Sc O Sc O O Sc O O O Sc O Sc O", "tags": "11001001010010001110111011101010100111100110100101100101011000010011101021212121212121112222221211111221222211121111211111121122221122221221212211111111111111111111", "positions_angstrom": [[7.743, 3.856, 13.379], [4.736, 8.08, 10.104], [0.344, 5.976, 6.358], [9.718, 9.804, 5.547], [4.104, 4.402, 10.77], [4.152, 6.838, 8.045], [7.251, 0.693, 5.431], [9.729, 6.823, 11.336], [0.529, 8.757, 7.666], [6.234, 1.414, 10.807], [0.458, 9.596, 9.038], [3.5, 6.407, 6.618], [5.906, 6.998, 10.588], [6.832, 5.11, 6.908], [0.654, 3.058, 8.09], [5.507, 4.121, 6.777], [6.816, 0.202, 9.85], [9.687, 0.694, 14.655], [8.363, 5.974, 9.258], [6.113, 8.684, 8.051], [2.222, 1.893, 10.112], [5.408, 4.135, 9.788], [8.798, 7.354, 10.091], [4.323, 5.068, 6.161], [9.9, 1.703, 13.43], [4.062, 0.126, 15.01], [5.254, 3.18, 17.559], [5.189, 3.599, 8.285], [0.744, 2.116, 9.452], [5.562, 2.706, 5.905], [7.32, 7.737, 10.729], [8.28, 10.356, 7.634], [8.497, 5.941, 18.084], [6.818, 10.139, 8.318], [4.544, 0.043, 5.515], [3.065, 1.313, 11.394], [3.984, 5.513, 11.961], [5.424, 6.333, 12.021], [10.022, 7.584, 16.166], [5.759, 1.071, 6.068], [3.595, 9.379, 7.665], [0.734, 7.446, 13.469], [5.967, 5.662, 9.664], [9.48, 6.137, 7.288], [2.75, 2.348, 12.607], [8.721, 3.647, 7.639], [3.735, 7.748, 5.656], [1.47, 8.985, 10.112], [0.486, 8.895, 6.031], [8.56, 6.854, 13.746], [9.48, 8.744, 9.575], [1.92, 6.02, 6.836], [4.563, 8.34, 8.469], [4.824, 7.945, 17.128], [1.916, 9.595, 5.587], [2.756, 6.564, 12.044], [0.292, 7.362, 5.462], [5.656, 8.231, 15.736], [6.128, 3.597, 16.241], [8.717, 0.44, 6.163], [3.476, 9.358, 6.037], [0.119, 4.393, 5.88], [10.071, 3.192, 6.874], [9.948, 6.538, 12.91], [9.642, 1.796, 6.161], [0.574, 0.648, 8.662], [3.737, 4.784, 13.384], [4.624, 1.276, 10.909], [6.429, 3.015, 10.368], [8.234, 5.179, 7.775], [7.058, 1.32, 12.174], [5.866, 0.78, 7.664], [6.714, 5.846, 22.042], [6.81, 5.078, 16.22], [4.965, 6.959, 21.751], [6.628, 6.692, 17.919], [6.712, 4.473, 23.514], [4.95, 4.242, 19.435], [1.466, 3.182, 23.142], [10.094, 8.295, 19.312], [3.216, 4.473, 23.513], [6.761, 0.313, 19.961], [8.465, 8.432, 23.138], [3.488, 2.844, 14.328], [1.468, 9.687, 21.555], [4.779, 1.115, 13.91], [8.381, 4.437, 19.474], [10.258, 5.23, 19.89], [3.214, 5.846, 22.04], [3.214, 9.723, 23.514], [10.215, 0.599, 22.038], [10.215, 4.475, 23.515], [3.215, 2.032, 23.569], [6.715, 7.282, 23.567], [1.509, 9.431, 19.348], [1.466, 4.437, 21.558], [1.972, 5.627, 14.102], [1.584, 8.178, 17.655], [4.874, 5.656, 17.984], [10.124, 1.449, 16.007], [7.203, 8.048, 16.364], [8.463, 4.437, 21.559], [8.465, 3.182, 23.142], [1.534, 5.571, 17.918], [10.215, 2.034, 23.566], [3.214, 7.282, 23.565], [4.965, 1.71, 21.752], [10.215, 7.285, 23.566], [10.42, 9.728, 14.647], [3.377, 8.279, 19.364], [6.656, 3.094, 19.654], [8.463, 9.687, 21.554], [6.73, 8.351, 19.149], [10.221, 0.329, 19.868], [5.052, 0.535, 18.075], [3.176, 0.27, 19.876], [8.464, 6.961, 21.751], [3.218, 5.611, 19.888], [6.67, 5.644, 19.854], [6.83, 1.634, 18.241], [3.419, 1.375, 15.938], [3.356, 3.052, 19.451], [10.23, 1.417, 17.93], [6.714, 0.596, 22.042], [8.814, 2.803, 18.447], [1.486, 0.23, 17.859], [10.214, 9.725, 23.508], [1.466, 8.432, 23.138], [4.964, 9.684, 21.557], [1.466, 1.714, 21.751], [8.473, 9.501, 19.487], [1.631, 4.293, 19.449], [4.966, 4.435, 21.556], [6.716, 2.032, 23.568], [6.715, 9.723, 23.513], [4.965, 8.43, 23.14], [5.406, 9.791, 15.436], [8.464, 1.713, 21.75], [3.214, 0.596, 22.042], [3.152, 6.835, 17.877], [1.464, 6.962, 21.75], [4.967, 9.582, 19.427], [10.214, 5.847, 22.042], [4.966, 3.181, 23.14], [1.351, 8.52, 15.556], [10.378, 6.803, 17.951], [2.062, 8.559, 11.865], [5.404, 3.539, 14.791], [10.198, 2.61, 10.575], [2.894, 9.552, 14.775], [1.165, 2.754, 18.294], [3.089, 1.54, 18.074], [7.109, 2.284, 16.226], [9.472, 3.221, 12.377], [8.38, 0.22, 17.921], [2.005, 3.929, 15.054], [8.732, 8.528, 15.063], [2.729, 10.334, 11.955], [0.057, 5.028, 13.135], [2.49, 6.761, 15.63], [6.852, 5.514, 14.125], [5.62, 7.138, 14.583], [6.837, 1.719, 14.039], [8.125, 0.139, 14.651]]}, "structure_after_r2SCAN": {"cell_angstrom": [10.5, 10.5, 29.0], "elements": "O O Si O O O O O O Si Si Si Si O O Si O Si O O O Si Si O O Si O O Si O O O O Si O Si Si O O Si O O O O O O O O Si O O O Si O O O O Si Si Si Si O Si Si O O O O O Si O O Hf O O Hf O Hf Hf O O O Hf Hf O O Hf O Hf O Hf O O O Hf O Hf O O O O O Hf O O O O O O O O O O O O O O O O Hf O O Hf Hf O O O Hf O O Hf Hf O O O Hf O O Hf Hf O Hf Hf Hf Sc Sc Sc O O O O Sc O Sc O O Sc O O O Sc O Sc O", "tags": "11001001010010001110111011101010100111100110100101100101011000010011101021212121212121112222221211111221222211121111211111121122221122221221212211111111111111111111", "positions_angstrom": [[7.918, 4.344, 12.854], [4.761, 8.08, 10.105], [0.344, 5.976, 6.358], [9.718, 9.804, 5.547], [4.187, 4.378, 10.778], [4.152, 6.838, 8.045], [7.251, 0.693, 5.431], [9.832, 6.802, 11.259], [0.529, 8.757, 7.666], [6.244, 1.419, 10.786], [0.458, 9.596, 9.038], [3.5, 6.407, 6.618], [5.958, 7.006, 10.547], [6.832, 5.11, 6.908], [0.654, 3.058, 8.09], [5.507, 4.121, 6.777], [6.838, 0.194, 9.855], [9.747, 0.64, 14.47], [8.378, 5.973, 9.252], [6.113, 8.684, 8.051], [2.263, 1.925, 10.011], [5.47, 4.125, 9.775], [8.842, 7.35, 10.067], [4.323, 5.068, 6.161], [9.838, 1.669, 13.266], [4.012, 0.004, 14.83], [5.582, 3.111, 17.303], [5.189, 3.599, 8.285], [0.766, 2.116, 9.417], [5.562, 2.706, 5.905], [7.37, 7.737, 10.725], [8.28, 10.356, 7.634], [8.636, 5.651, 17.796], [6.818, 10.139, 8.318], [4.544, 0.043, 5.515], [3.079, 1.353, 11.299], [4.086, 5.486, 11.957], [5.507, 6.34, 11.994], [10.111, 7.519, 16.09], [5.759, 1.071, 6.068], [3.595, 9.379, 7.665], [0.833, 7.425, 13.413], [5.996, 5.666, 9.632], [9.48, 6.137, 7.288], [2.761, 2.443, 12.469], [8.721, 3.647, 7.639], [3.735, 7.748, 5.656], [1.484, 8.95, 10.093], [0.486, 8.895, 6.031], [8.68, 6.94, 13.637], [9.489, 8.763, 9.57], [1.92, 6.02, 6.836], [4.563, 8.34, 8.469], [4.878, 8.062, 17.047], [1.916, 9.595, 5.587], [2.839, 6.505, 12.044], [0.292, 7.362, 5.462], [5.719, 8.28, 15.635], [6.392, 3.43, 15.912], [8.717, 0.44, 6.163], [3.476, 9.358, 6.037], [0.119, 4.393, 5.88], [10.071, 3.192, 6.874], [10.055, 6.523, 12.829], [9.642, 1.796, 6.161], [0.574, 0.648, 8.662], [3.935, 4.766, 13.401], [4.631, 1.289, 10.811], [6.498, 3.0, 10.331], [8.234, 5.179, 7.775], [6.98, 1.322, 12.21], [5.866, 0.78, 7.664], [6.866, 5.583, 21.791], [6.94, 4.957, 15.824], [5.118, 6.696, 21.5], [6.836, 6.492, 17.618], [6.865, 4.21, 23.263], [5.13, 4.086, 19.149], [1.619, 2.919, 22.891], [10.194, 8.037, 19.148], [3.368, 4.21, 23.262], [6.91, 0.081, 19.7], [8.618, 8.169, 22.887], [3.567, 2.786, 14.183], [1.62, 9.425, 21.305], [4.586, 0.91, 13.624], [8.522, 4.197, 19.24], [10.403, 5.009, 19.639], [3.366, 5.583, 21.789], [3.367, 9.46, 23.263], [10.368, 0.336, 21.787], [10.367, 4.213, 23.264], [3.368, 1.769, 23.318], [6.868, 7.019, 23.316], [1.614, 9.206, 19.146], [1.619, 4.174, 21.308], [2.084, 5.581, 14.01], [1.669, 7.93, 17.547], [5.048, 5.575, 17.704], [10.198, 1.405, 15.812], [7.268, 8.012, 16.216], [8.616, 4.174, 21.308], [8.618, 2.919, 22.891], [1.696, 5.344, 17.698], [10.368, 1.771, 23.315], [3.367, 7.019, 23.314], [5.118, 1.448, 21.501], [10.368, 7.022, 23.315], [10.549, 9.702, 14.527], [3.48, 8.067, 19.213], [6.789, 2.871, 19.473], [8.616, 9.424, 21.303], [6.893, 8.108, 18.918], [10.368, 0.082, 19.635], [5.182, 0.397, 17.862], [3.285, 0.055, 19.616], [8.617, 6.699, 21.5], [3.397, 5.383, 19.644], [6.832, 5.425, 19.591], [6.981, 1.463, 18.016], [3.446, 1.245, 15.778], [3.552, 2.875, 19.114], [10.349, 1.176, 17.705], [6.867, 0.334, 21.791], [8.942, 2.549, 18.266], [1.567, -0.058, 17.56], [10.367, 9.462, 23.257], [1.619, 8.169, 22.887], [5.117, 9.421, 21.306], [1.619, 1.451, 21.5], [8.593, 9.267, 19.242], [1.8, 4.068, 19.205], [5.118, 4.172, 21.306], [6.868, 1.769, 23.317], [6.868, 9.46, 23.262], [5.118, 8.167, 22.89], [5.508, 9.864, 15.258], [8.617, 1.45, 21.5], [3.367, 0.334, 21.792], [3.285, 6.667, 17.674], [1.617, 6.699, 21.499], [5.104, 9.335, 19.106], [10.366, 5.585, 21.792], [5.118, 2.918, 22.889], [1.405, 8.448, 15.503], [10.517, 6.559, 17.783], [2.135, 8.582, 11.839], [5.588, 3.12, 14.543], [10.231, 2.63, 10.524], [2.977, 9.332, 14.616], [1.292, 2.465, 18.182], [3.161, 1.298, 17.889], [7.342, 2.092, 15.977], [9.505, 3.293, 12.267], [8.529, -0.014, 17.667], [2.128, 3.875, 14.959], [8.858, 8.494, 14.961], [2.677, 10.401, 11.885], [0.174, 5.028, 13.091], [2.605, 6.694, 15.544], [6.961, 5.681, 13.786], [5.598, 7.214, 14.486], [6.62, 1.141, 14.071], [8.229, -0.057, 14.516]]}, "run_times": ["melt and quench of 2 cells with the learned potential PET-MAD, 64 runs (164 atoms): 3,988 to 5,623 s each on 4 vCPUs (AMD EPYC).", "r²SCAN relaxation, 127 runs (164 atoms): 100 to 1,087 s each on 16 vCPUs (AMD EPYC, Intel Xeon).", "HSE06 single point, 4 runs (164 atoms): 388 to 533 s each on 16 vCPUs (AMD EPYC)."]}